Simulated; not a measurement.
{"formula": "RhPd9Pt2", "space_group": "P4/mmm", "property": "electric field gradients and quadrupole couplings", "method": {"name": "r²SCAN", "program": "dft", "known_error": "In our tests on 74 crystals, none a known magnet or with a U, 83 quadrupole couplings lay typically 10% from the measured ones, but small ones can be far off, and in four salts with nearly degenerate d orbitals Fe's Mössbauer splittings were mostly 1.6 to 3 times too large."}, "notes": ["Spin–orbit coupling is left out, which can move the gradients at and beside Pt. In our tests it moved some heavy elements' by next to nothing, and Bi's in Bi₂Se₃ by over half.", "The gradients are those of the magnetic state, whose order, uneven filling of the orbitals or slight distortion can give a site a gradient or an asymmetry that the structure's symmetry forbids.", "The remaining notes are on the crystal's structure and ground state.", "The magnetic orders were compared without spin–orbit coupling, which is strong on Rh, and can change which is lowest.", "r²SCAN can give a metal moments that are too large, or that the real one lacks, and can choose the wrong order."], "caution": "Some of these results are doubtful; see the notes after them.", "structure": {"cell": {"a": 3.906, "c": 11.742}, "sites": [["Rh", "1a", 0, 0, 0], ["Pd", "1c", 0.5, 0.5, 0], ["Pd", "2e", 0, 0.5, 0.5], ["Pd", "2h", 0.5, 0.5, 0.3313], ["Pd", "4i", 0, 0.5, 0.164], ["Pt", "2g", 0, 0, 0.3335]], "relaxed_in": "r²SCAN", "starting_structure": "a calculated one from the Alexandria database"}, "values": {"sites": null}, "ground_state": {"method": "r²SCAN", "program": "dft", "energy_above_hull_meV_per_atom": 27, "magnetic_order": "ferromagnetic"}, "notes_on_the_results": {"notes": ["The gradients are for atoms at rest. Vzz is the tensor's principal value of largest size, in 10²¹ V/m², and η its asymmetry. A site's number counts its element's sites in the structure's order. None is given as a value, since a gradient at Pt didn't settle.", "The gradient at Pt didn't settle, since its Vzz of about −0.29 changes by 0.15 on a coarser mesh of k-points.", "Vzz at other sites: Rh −0.52, Pd1 −0.77, Pd2 −1.61, Pd3 −1.14, Pd4 −0.78. Vzz at Pd4 is unsure, since it changes much with the k-points.", "At another element's site that isn't called unsure, a coarser mesh of k-points may change the gradient by up to a quarter, or by 0.04 × 10²¹ V/m² where it is small."]}, "run_times": {"this_property": ["r²SCAN single point with electric field gradients, 2 runs (12 atoms, spin-polarised, 800 eV cutoff): 1.8 min (1,024 k-points) and 2.2 min (486 k-points) on 16 vCPUs (Intel Xeon)."]}}